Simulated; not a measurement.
{"material": "amorphous Si₇₀Ca₂₄Ba₆ oxynitride with 68% N", "nominal_atomic_percent": {"Ba": 2.64, "Ca": 10.58, "N": 38.03, "O": 17.89, "Si": 30.86}, "how_its_cells_were_made": "The learned potential PET-MAD-S 1.6 cooled 6 melts of about 100 atoms (starting temperature 3600 to 4100 K) at 80 to 90 K/ps, with its pressure corrected to DFT's, to 45% of their starting temperature, and then to 300 K in a few ps. VASP, in r²SCAN+rVV10 without spin, then relaxed each glass's atoms and volume at 0 K. Springs kept the hot anions from pairing. So fast a quench leaves more disorder than a real glass has, and the composition may really crystallise or unmix.", "cell": "Number 2 of 6. One cell's values scatter about the glass's.", "atoms_in_the_cell": {"Ba": 2, "Ca": 11, "N": 38, "O": 18, "Si": 31}, "structure": {"method": "A learned potential's quench, last relaxed in r²SCAN+rVV10 by our DFT code.", "cubic_cell_side_angstrom": 10.848, "positions_angstrom": {"Ba": [[0.71, 7.3, 7.27], [3.65, 10.37, 8.87]], "Ca": [[6.91, 1.29, 2.49], [1.91, 7.92, 2.43], [3.06, 4.05, 4.87], [1.33, 3.48, 8.89], [7.38, 1.77, 8.87], [9.89, 3.05, 1.0], [6.94, 5.35, 3.68], [4.94, 8.22, 4.88], [0.41, 0.32, 10.8], [8.87, 10.79, 5.55], [7.13, 5.45, 0.14]], "N": [[6.7, 6.96, 5.77], [6.68, 4.24, 5.92], [0.49, 2.17, 6.86], [4.56, 10.48, 5.22], [5.71, 3.32, 3.44], [10.18, 9.31, 9.68], [5.11, 2.1, 8.84], [9.19, 0.41, 7.83], [5.83, 7.55, 10.54], [3.64, 4.03, 10.12], [8.45, 4.52, 1.9], [3.44, 7.97, 9.33], [5.38, 8.58, 7.74], [2.29, 1.56, 4.69], [8.91, 3.17, 7.53], [0.9, 7.27, 10.38], [3.13, 6.25, 0.69], [6.41, 9.65, 3.08], [0.74, 8.2, 4.57], [8.41, 5.67, 7.46], [10.5, 5.11, 9.09], [5.42, 5.5, 1.76], [8.29, 8.74, 7.35], [1.38, 10.28, 6.39], [9.61, 6.72, 0.53], [4.25, 8.27, 2.12], [3.32, 3.47, 1.96], [9.15, 9.03, 3.45], [4.12, 0.54, 2.54], [0.2, 9.29, 1.44], [4.97, 2.19, 5.98], [7.32, 9.93, 9.38], [5.16, 5.85, 8.16], [3.17, 1.42, 10.82], [0.05, 0.16, 3.93], [7.08, 1.41, 4.83], [0.98, 4.51, 0.51], [10.3, 6.14, 3.29]], "O": [[8.08, 3.89, 9.84], [1.48, 1.46, 2.07], [7.91, 9.01, 0.95], [2.91, 1.44, 7.43], [10.5, 2.05, 9.51], [1.06, 5.01, 5.18], [2.38, 5.72, 8.82], [7.8, 7.06, 2.54], [3.48, 3.88, 7.42], [4.4, 5.77, 5.42], [5.56, 10.17, 0.55], [9.39, 7.2, 5.56], [0.13, 3.14, 3.53], [2.46, 9.84, 3.82], [9.19, 4.37, 5.0], [5.57, 2.8, 0.72], [9.37, 0.66, 1.78], [6.53, 0.04, 7.02]], "Si": [[0.05, 5.75, 10.58], [1.66, 1.1, 6.38], [6.17, 2.88, 4.97], [0.9, 1.66, 3.63], [4.69, 6.92, 1.15], [8.34, 4.29, 6.38], [4.41, 2.5, 10.33], [3.46, 0.27, 4.15], [3.08, 1.67, 1.62], [5.78, 0.65, 5.69], [5.01, 9.81, 2.1], [6.67, 9.12, 10.74], [1.12, 9.8, 4.82], [3.82, 4.91, 8.65], [6.75, 9.45, 7.8], [2.65, 4.55, 0.71], [9.0, 9.81, 8.66], [4.24, 2.39, 7.45], [10.65, 4.67, 4.27], [5.71, 5.72, 6.4], [9.02, 4.53, 8.67], [5.04, 3.86, 2.01], [5.0, 7.47, 8.92], [9.12, 6.01, 2.03], [10.11, 10.23, 2.54], [8.13, 7.17, 6.61], [10.09, 7.65, 4.16], [7.7, 8.71, 2.57], [10.48, 8.28, 0.15], [2.47, 6.91, 10.08], [10.06, 1.85, 7.88]]}}, "density": {"method": "The volume that VASP's r²SCAN+rVV10 gave after the learned potential's quench.", "known_error": "It was 4% from the measured density (root mean square) in 45 oxide glasses and dense films.", "g_per_cm3": 3.13}, "thermal_conductivity": {"method": "Calculated by the harmonic theory of Allen and Feldman, in r²SCAN+rVV10 without spin, by our plane-wave PAW DFT code. That relaxed the cell's atoms again at its volume, to 0.003 eV/Å, and found its force constants by perturbation theory, at 500 eV and Γ. They were interpolated to 4×4×4 wavevectors, with the long-ranged forces of the Born charges. A mode's diffusivity sums its couplings to the others by the heat flux, and we gave that sum's delta function a Gaussian's standard deviation of 1.5 meV, which is four spacings of the lower half of the modes. The modes have Bose–Einstein statistics, and the structure is frozen at every temperature. Anharmonicity, the long free paths of sound waves, any electrons' heat and a film's interfaces are left out.", "known_error": "It usually reads low, and it failed its check on films. For about 55 bulk oxide glasses at room temperature, it gave a median 0.8 of the measured value, and 0.65 to 1.1 for eight in ten. About a quarter of those were measured as diffusivities, which we multiplied by our own heat capacities. For 19 oxide and nitride films the median was 0.8 too, but that range was 0.5 to 1.6, and it predicted the changes between one laboratory's films no better than assuming none. In–Zn and In–Ga–Zn oxides read 0.45 to 0.75, and no oxide of Hf or Zr could be checked. Other temperatures are nearly unchecked, and the cold values can be much lower still, as Si₃N₄'s was at 100 K.", "at_300_k_w_per_m_k": 0.947, "along_x_y_and_z_at_300_k_w_per_m_k": [0.921, 1.01, 0.911], "by_temperature_w_per_m_k": {"100 K": 0.41, "150 K": 0.612, "200 K": 0.759, "250 K": 0.867, "300 K": 0.947, "400 K": 1.05, "500 K": 1.12, "600 K": 1.16}}, "dielectric_response": {"method": "Perturbation theory in r²SCAN+rVV10 by our DFT code, on a shifted 2×2×2 mesh, with the ions' part from the harmonic modes at Γ. One soft mode can dominate that part in a cell.", "known_error": "These weren't themselves checked against measurements. In 356 oxide cells both constants were a median 2% above those of a method in VASP, whose static constant erred by about 25% against measured oxides. That one was 1.6 to 1.8 times too high for five of nine films with much La or Zr, and only 0.4 to 0.6 of the four highest measured constants, those of Nb₂O₅, SrTa₂O₆, LaLuO₃ and a bismuth borate.", "electronic_dielectric_constant": 3.65, "static_dielectric_constant": 12.8, "mean_born_charges_e": {"Ba": 2.78, "Ca": 2.4, "N": -2.39, "O": -2.06, "Si": 3.1}}, "run_times": ["r²SCAN+rVV10 relaxation, perturbation theory with a field and Allen–Feldman sums in our DFT code (100 atoms): 414 s on 16 vCPUs (AMD EPYC)."]}